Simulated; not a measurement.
{"formula": "Y4IrSe2", "space_group": "Cmcm", "property": "electric field gradients and quadrupole couplings", "method": {"name": "r²SCAN+rVV10", "program": "dft", "known_error": "These runs use the DFT code's usual PAW data, as the ground state did."}, "notes": ["The gradients are for atoms at rest. Vzz is the tensor's principal value of largest size. A coupling is the size of eQVzz/h, for the isotope's tabulated quadrupole moment Q (Stone, IAEA, INDC(NDS)-0833, 2021). A site's number counts its element's sites in the structure's order.", "Spin–orbit coupling is left out, which can move the gradients at and beside Ir. In our tests it moved some heavy elements' by next to nothing, and Bi's in Bi₂Se₃ by over half.", "The gradients are those of the magnetic state, whose order, uneven filling of the orbitals or slight distortion can give a site a gradient or an asymmetry that the structure's symmetry forbids. Where it makes a site's atoms differ, the largest is given. An NQR line leaves out the hyperfine field of that order, which would split it."], "caution": "Some of these results are doubtful; see the notes after them.", "structure": {"cell": {"a": 3.843, "b": 13.14, "c": 13.985}, "sites": [["Y", "4a", 0, 0, 0], ["Y", "4c", 0, 0.4524, 0.25], ["Y", "8f", 0, 0.2929, 0.6308], ["Ir", "4c", 0, 0.1043, 0.25], ["Se", "8f", 0, 0.3587, 0.0639]], "relaxed_in": "r²SCAN+rVV10", "starting_structure": "a calculated one from the Alexandria database"}, "values": {"sites": {"Y1": {"Vzz_1e21_V_per_m2": -1.21, "asymmetry": 0.37}, "Y2": {"Vzz_1e21_V_per_m2": 0.69, "asymmetry": 0.44}, "Y3": {"Vzz_1e21_V_per_m2": 5.5, "asymmetry": 0.33}, "Ir": {"Vzz_1e21_V_per_m2": -31.2, "asymmetry": 0.6, "Vzz_axis": "along c", "isotope": "191Ir", "quadrupole_coupling_size_MHz": 616, "highest_NQR_line_MHz": 326}, "Se": {"Vzz_1e21_V_per_m2": 1.5, "asymmetry": 0.93}}}, "ground_state": {"method": "r²SCAN+rVV10", "program": "dft", "energy_above_hull_meV_per_atom": 68, "magnetic_order": "ferromagnetic", "kind_of_order_is_decided_in_this_method": false}, "notes_on_the_results": {"notes": ["The gradient at Ir is less sure than the known error says.", "At Y1, Y2, Y3 and Se, a coarser mesh of k-points may change the gradient by up to a quarter, or by 0.04 × 10²¹ V/m² where it is small.", "Where the asymmetry is near 1, Vzz's sign and axis say little.", "The remaining notes are on the crystal's structure and ground state.", "The magnetic order is undecided, since the lowest states are too close to rank with confidence. DFT often gives a metal weak moments that the real one lacks, so this one's may not be real."]}, "run_times": {"this_property": ["r²SCAN+rVV10 single point with electric field gradients (14 atoms, 576 k-points, spin-polarised): 2.6 min on 16 vCPUs (Intel Xeon).", "r²SCAN+rVV10 single point with electric field gradients on a coarser k-mesh as a check (14 atoms, 324 k-points, spin-polarised): 9.2 min on 4 vCPUs (Intel Xeon).", "Together these used 78 vCPU-minutes."]}}